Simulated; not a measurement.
{"formula": "IrAs2", "space_group": "P2_1/c", "property": "the gap and the moments in a hybrid functional", "method": {"name": "a hybrid functional, starting from the crystal as relaxed in r²SCAN", "program": "dft", "settings": {"hybrid": "r2SCANh"}, "run_in": "r²SCANh", "as_run": ["The DFT code calculated the crystal as relaxed in r²SCAN, with no atom moved, in r²SCANh, which has 10% exact exchange at every range, with the rest of exchange and correlation from r²SCAN."], "in_general": "Bands and any moments are made self-consistent in the hybrid from the ground state's magnetic order, with atoms held and without spin–orbit coupling. The less a crystal screens, the more exact exchange it needs. In our tests against 125 nonmagnetic solids' measured gaps, HSE06 was mostly nearer where PBE0 gave under 5 eV, which averaged 0.5 too wide. PBE0 was nearer above. Beyond 6.5 eV both fell short. The DFT code gives the levels and the moments, and our own scripts find the band edges among them."}, "notes": ["The DFT code calculated the crystal as relaxed in r²SCAN, with no atom moved, in r²SCANh, which has 10% exact exchange at every range, with the rest of exchange and correlation from r²SCAN."], "structure": {"cell": {"a": 6.09, "b": 6.097, "c": 6.189, "beta": 112.89}, "sites": [["Ir", "4e", 0.2275, 0.0004, 0.2085], ["As", "4e", 0.1616, 0.1291, 0.8161], ["As", "4e", 0.3456, 0.6256, 0.1265]], "relaxed_in": "r²SCAN", "starting_structure": "a measured one from the Crystallography Open Database"}, "values": {"band_gap_by_r²SCANh_in_eV": 1.34}, "notes_on_the_results": {"notes": ["Band gap (r²SCANh): 1.34 eV, indirect, from a point near k = (0.43, 0.49, −0.54) to Γ. The least direct gap is 1.62 eV, at a point near k = (0.43, 0.49, −0.54). r²SCAN's own gap is 0.91 eV, from the zone-boundary point k = (0.5, 0, 0) to Γ, and its least direct gap is 1.20 eV. Here k is in the reciprocal axes of the conventional cell."]}, "run_times": {"this_calculation": ["r²SCANh single point (12 atoms, 72 k-points): 18 s on 16 vCPUs (AMD EPYC).", "r²SCANh single point with band energies (12 atoms, 72 k-points, bands at 8 k-points): 1.8 min on 16 vCPUs (Intel Xeon).", "Together these used 33 vCPU-minutes."]}}